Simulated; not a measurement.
{"formula": "Tl2Mn(H2P2O7)2·2H2O", "space_group": "P-1", "property": "relaxed structure and formation energy", "method": {"name": "r²SCAN+U (U = 1.7 eV on Mn)", "program": "our DFT code", "known_error": "On oxides and halides with a U in our tests, it missed measured formation enthalpies by 0.03 eV per atom and volumes by 1% on average. Its competing phases and elements may have used one too. Put on one zero, their energies agreed within 0.13 meV per atom in nine of ten, but about one magnetic run in fifty ended in another state."}, "notes": ["The values with spin–orbit coupling rest on a further run, with no atom moved and the spins started along c. All the others leave it out. In our tests on six compounds, our DFT code and VASP differed by 0.01 eV per atom on average in the coupling's effect on the formation energy.", "The hull is built from a list of measured and predicted phases of these elements, in the same method. Most of those were relaxed by a learned potential and then loosely by DFT, which in a few left the potential's cell as it was.", "The energies of the metals with a U, and of O₂, F₂ and Cl₂, each have a shift that is fitted to measured formation enthalpies.", "The formation energy leaves out zero-point energy, which matters with so much hydrogen.", "A label such as H1 counts that element's sites, in the structure's order.", "Our list of phases has no other structure of this formula, so none was compared.", "In our tests on oxides of divalent Mn or Ni, the gap in r²SCAN with a U was mostly too narrow, by up to 1.8 eV.", "With spin–orbit coupling a gap in r²SCAN+U is usually too narrow, so it needn't be nearer the real one than the gap without.", "r²SCAN+U can choose the wrong magnetic order, or give one to a crystal that really has none."], "caution": "Some of these results are doubtful; see the notes after them.", "values": {"formation_energy_eV_per_atom": -1.828, "energy_above_hull_meV_per_atom": 0, "band_gap_eV": 4.07, "gap_is_direct": false, "least_direct_gap_eV": 4.09, "density_g_per_cm3": 3.72, "volume_Å3_per_atom": 12.27, "magnetic_order": "ferromagnetic", "kind_of_order_is_decided_in_this_method": false, "net_moment_μB_per_formula_unit": 5.0, "formation_energy_with_spin_orbit_eV_per_atom": -1.815, "band_gap_with_spin_orbit_eV": 3.72, "dimensions_of_bonding": 3, "is_polar": false, "nearest_neighbours_Å": {"H–O": 0.98, "P–O": 1.5, "Mn–O": 2.15, "Tl–O": 2.83}, "neighbours": {"Tl": "7 O at 2.83 to 3.24 Å [3 more O at 3.51 to 3.57 Å]", "Mn": "6 O (2 at 2.15, 2 at 2.16 and 2 at 2.22 Å) [MnO₆ octahedron, angles 85 to 95°]", "H1": "1 O at 0.98 Å, facing 1 O at 1.77 Å (O–H···O 171°)", "H2 and H3": "1 O at 0.98 to 1.03 Å, facing 1 O at 1.50 to 1.73 Å (O–H···O 176 to 177°)", "H4": "1 O at 1.02 Å, facing 1 O at 1.49 Å (O–H···O 175°)", "P1 and P2": "4 O at 1.50 to 1.62 Å", "O1": "2 H at 0.98 Å (107° apart), 1 Mn at 2.22 Å and 1 Tl at 3.00 Å (Mn–O–Tl 89°)", "O2": "2 P at 1.61 and 1.62 Å (130° apart)", "O3": "1 P at 1.51 Å, 1 Mn at 2.15 Å (P–O–Mn 133°) and 2 Tl at 2.83 and 3.24 Å", "O4": "1 H at 1.50 Å (bonded to another atom), 1 P at 1.51 Å and 1 Tl at 3.12 Å (P–O–Tl 119°)", "O5": "1 H at 1.49 Å (bonded to another atom) and 1 P at 1.50 Å", "O6": "1 P at 1.50 Å, 1 Mn at 2.16 Å (P–O–Mn 130°) and 1 Tl at 2.99 Å", "O7 and O8": "1 H at 1.02 to 1.03 Å, 1 P at 1.56 to 1.57 Å and 1 Tl at 2.93 to 2.97 Å (P–O–Tl 123 to 148°)"}, "shortest_distances_of_other_pairs_Å": {"Tl–Mn": 3.68}, "lowest_mixture_of_other_formulas": [{"formula": "TlH2PO4", "space_group": "P2_1/c", "share_of_atoms": 0.516, "formation_energy_eV_per_atom": -1.741, "structure_is_from": "the Materials Project"}, {"formula": "MnH2P2O7", "space_group": "C2/c", "share_of_atoms": 0.258, "formation_energy_eV_per_atom": -2.122, "structure_is_from": "the Materials Project"}, {"formula": "Mn(H2PO4)2·2H2O", "space_group": "P2_1/c", "share_of_atoms": 0.226, "formation_energy_eV_per_atom": -1.692, "structure_is_from": "the Materials Project"}], "energy_above_that_mixture_meV_per_atom": 0}, "structure": {"cell": {"a": 6.931, "b": 7.542, "c": 7.749, "alpha": 80.22, "beta": 72.51, "gamma": 84.37}, "sites": [["Tl", "2i", 0.3914, 0.7667, 0.2017], ["Mn", "1a", 0, 0, 0], ["H", "2i", 0.1104, 0.3254, 0.7804], ["H", "2i", 0.1249, 0.1936, 0.6383], ["H", "2i", 0.2376, 0.4542, 0.034], ["H", "2i", 0.4433, 0.2376, 0.4175], ["P", "2i", 0.1697, 0.2292, 0.2579], ["P", "2i", 0.2489, 0.6884, 0.7466], ["O", "2i", 0.0527, 0.2183, 0.7626], ["O", "2i", 0.0695, 0.7377, 0.6504], ["O", "2i", 0.2016, 0.1063, 0.1163], ["O", "2i", 0.2256, 0.4958, 0.8409], ["O", "2i", 0.2538, 0.1624, 0.4156], ["O", "2i", 0.2465, 0.8245, 0.8682], ["O", "2i", 0.2539, 0.4181, 0.1631], ["O", "2i", 0.4344, 0.7036, 0.5722]], "relaxed_in": "r²SCAN+U (U = 1.7 eV on Mn)", "before_relaxation": {"source": "a calculated one from the Materials Project", "space_group": "P-1", "cell": {"a": 7.054, "b": 7.667, "c": 7.83, "alpha": 81.42, "beta": 73.85, "gamma": 85.99}, "sites": [["Tl", "2i", 0.3919, 0.7765, 0.2084], ["Mn", "1a", 0, 0, 0], ["H", "2i", 0.113, 0.3251, 0.7932], ["H", "2i", 0.1256, 0.1989, 0.6451], ["H", "2i", 0.2406, 0.4594, 0.037], ["H", "2i", 0.4441, 0.2334, 0.4111], ["P", "2i", 0.1659, 0.2375, 0.2588], ["P", "2i", 0.2493, 0.6929, 0.7521], ["O", "2i", 0.0575, 0.2182, 0.7705], ["O", "2i", 0.0693, 0.7287, 0.6573], ["O", "2i", 0.1982, 0.1127, 0.119], ["O", "2i", 0.237, 0.5016, 0.8436], ["O", "2i", 0.2453, 0.1743, 0.419], ["O", "2i", 0.2446, 0.8303, 0.8735], ["O", "2i", 0.2521, 0.424, 0.1672], ["O", "2i", 0.4265, 0.7174, 0.5776]]}}, "notes_on_the_results": {"notes": ["DFT reaches this structure both by itself and after a learned potential has taken the relaxation's first steps. No distortion of lower symmetry was looked for, except any that an order of spins or orbitals brings, so the crystal may be unstable against one.", "Another state ties with parallel spins, which are shown by convention.", "The lowest orders that were compared lie within 1 meV per magnetic atom of each other, so in this method the crystal would order only below about 10 K, if at all, unless other pairs of spins couple more strongly.", "Through its 7 O, Tl shares a face with 1 Mn, an edge with 1 Tl, and corners with 1 Mn and 6 P. Through its 6 O, Mn shares faces with 2 Tl, and corners with 2 Tl and 4 P. Through its 4 O, each P shares corners with 3 Tl, 1 Mn and 1 P (P–O–P 130°).", "The formation energy is relative to hcp Tl, Mn's fitted energy, H₂ molecules, black P (measured enthalpies usually start from red P or else from white P, which lies higher) and O₂'s fitted energy.", "The relaxed crystal is itself among the listed phases, one from the Materials Project, and the Materials Project or the COD lists a sample in its space group.", "The magnetic order is undecided, since the lowest states are too close to rank with confidence.", "Occupations of the d shells' natural orbitals, out of 1 for each spin, with U = 1.7 eV on Mn: Mn, majority 1.00 × 3, 0.99 × 2 and minority 0.08 × 2, 0.02 × 3.", "The band gap runs from the top of the valence bands at the zone-boundary point k = (0, 0, 0.5) in the majority spin to the bottom of the conduction bands at a point near k = (−0.01, 0.42, 0.46) in the other. The least direct gap within one spin lies at a point near k = (−0.01, 0.42, 0.46). Here k is in the reciprocal axes of the conventional cell."]}, "run_times": {"relaxation_and_ground_state": ["The learned potential PET-OMat, first guess at the structure, which DFT may not use (31 atoms): 13 s on 4 vCPUs (AMD EPYC).", "Our DFT code, r²SCAN+U single point, 16 runs (spin-polarised): from 8 s (31 atoms, 24 k-points, light settings) to 19 s (62 atoms, 12 k-points, light settings) on 16 vCPUs (AMD EPYC), summing to 2.9 min.", "Our DFT code, r²SCAN+U relaxation, 5 runs (spin-polarised): from 36 s (31 atoms, 3×3×3 k-mesh, 10 steps) to 58 s (62 atoms, 60 k-points, 2 steps) on 16 vCPUs (AMD EPYC), summing to 3.5 min.", "Our DFT code, r²SCAN+U single point with band energies, 4 runs (31 atoms, spin-polarised): from 17 s (3×3×3 k-mesh, bands at 19 k-points) to 57 s (120 k-points, bands at 106 k-points) on 16 vCPUs (AMD EPYC), summing to 2.5 min.", "Our DFT code, r²SCAN+U+SOC single point with band energies, 2 runs (31 atoms, 3×3×3 k-mesh): 3.5 min (bands at 19 k-points) and 22 min (with a search for the band edges over many further k-points) on 16 vCPUs (AMD EPYC).", "Together these used 9.3 vCPU-hours."]}}